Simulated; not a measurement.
{"formula": "Y4GaSe2S", "space_group": "P2/m", "property": "relaxed structure and formation energy", "method": {"name": "r²SCAN", "program": "dft", "known_error": "On compounds other than oxides and halides in our tests, it missed measured formation enthalpies by 0.06 eV per atom and volumes by 1.6% on average. Its competing phases and elements may have used any of our builds. Put on one zero, their energies agreed within 0.13 meV per atom in nine of ten, but about one magnetic run in fifty ended in another state."}, "notes": ["A learned potential took the relaxation's first steps, and DFT finished it. No distortion of lower symmetry was looked for, except any that an order of spins or orbitals brings, so the crystal may be unstable against one.", "The hull is built from a list of measured and predicted phases of these elements, in the same method. Most of those were relaxed by a learned potential and then loosely by DFT, which in a few left the potential's cell as it was.", "In our tests the cohesive energies of 22 transition metals missed by 0.4 eV per atom on average, and a compound carries its elements' errors in proportion.", "The states at the Fermi level are averaged over about 0.1 eV.", "A label such as Y1 counts that element's sites, in the structure's order.", "Our list of phases has no other structure of this formula, so none was compared."], "values": {"formation_energy_eV_per_atom": -1.798, "energy_above_hull_meV_per_atom": 22, "cohesive_energy_eV_per_atom": 5.21, "band_gap_eV": 0.0, "states_at_fermi_level_per_eV_per_atom": 0.39, "unenhanced_sommerfeld_coefficient_mJ_per_K2_per_mol_of_atoms": 0.91, "density_g_per_cm3": 5.35, "volume_Å3_per_atom": 23.88, "magnetic_order": "none", "dimensions_of_bonding": 3, "is_polar": false, "nearest_neighbours_Å": {"Y–Ga": 2.8, "Y–S": 2.83, "Y–Se": 2.92}, "neighbours": {"Y1": "1 Ga at 2.80 Å, 2 S at 2.83 Å and 3 Se (2 at 2.93 and 1 at 2.97 Å)", "Y2": "2 Ga at 2.83 Å, 1 S at 2.85 Å and 3 Se at 2.92 Å", "Ga": "6 Y (2 at 2.80 and 4 at 2.83 Å) [octahedron]", "Se1": "6 Y (2 at 2.92 and 4 at 2.93 Å)", "Se2": "6 Y (4 at 2.92 and 2 at 2.97 Å)", "S": "6 Y (4 at 2.83 and 2 at 2.85 Å)"}, "shortest_distances_of_other_pairs_Å": {"Y–Y": 3.94}, "lowest_mixture_of_other_formulas": [{"formula": "Y5GaSe4", "space_group": "I4/m", "share_of_atoms": 0.556, "formation_energy_eV_per_atom": -1.832, "structure_is_from": "Alexandria"}, {"formula": "Y4GaS3", "space_group": "I4/mmm", "share_of_atoms": 0.333, "formation_energy_eV_per_atom": -1.93, "structure_is_from": "Alexandria"}, {"formula": "Y2GaSe", "space_group": "Cmcm", "share_of_atoms": 0.111, "formation_energy_eV_per_atom": -1.439, "structure_is_from": "Alexandria"}], "energy_above_that_mixture_meV_per_atom": 22}, "structure": {"cell": {"a": 7.052, "b": 4.022, "c": 7.124, "beta": 109.03}, "sites": [["Y", "2m", 0.2512, 0, 0.7658], ["Y", "2n", 0.2452, 0.5, 0.2392], ["Ga", "1a", 0, 0, 0], ["Se", "1f", 0, 0.5, 0.5], ["Se", "1g", 0.5, 0, 0.5], ["S", "1e", 0.5, 0.5, 0]], "relaxed_in": "r²SCAN", "before_relaxation": {"source": "a calculated one from the Alexandria database", "space_group": "P2/m", "cell": {"a": 7.073, "b": 4.02, "c": 7.148, "beta": 108.95}, "sites": [["Y", "2m", 0.2537, 0, 0.7658], ["Y", "2n", 0.2473, 0.5, 0.2409], ["Ga", "1a", 0, 0, 0], ["Se", "1f", 0, 0.5, 0.5], ["Se", "1g", 0.5, 0, 0.5], ["S", "1e", 0.5, 0.5, 0]]}}, "notes_on_the_results": {"notes": ["Through its 3 Se and 2 S, Y1 shares edges with 8 Y, and corners with 9 Y (Y–S/Se–Y 87 to 180°). Through its 3 Se and 1 S, Y2 shares edges with 5 Y, and corners with 10 Y (Y–S/Se–Y 87 to 180°). That count leaves out Ga.", "The formation energy is relative to hcp Y (ferromagnetic in r²SCAN, unlike the real metal; the moments lower that metal by about 40 meV per Y atom), α-Ga, trigonal Se and orthorhombic S₈.", "No lower state came from starting with parallel spins."]}, "run_times": {"relaxation_and_ground_state": ["The learned potential PET-MAD, first guess at the structure, which DFT may not use (8 atoms): 17 s on 4 vCPUs (AMD EPYC).", "r²SCAN single point, 4 runs (8 atoms): from 12 s (168 k-points, light settings) to 23 s (168 k-points, spin-polarised, light settings) on 4 vCPUs (AMD EPYC), summing to 72 s.", "r²SCAN single point (8 atoms, 432 k-points): 9 s on 16 vCPUs (AMD EPYC).", "r²SCAN relaxation, 2 runs (8 atoms): 15 s (200 k-points, 7 steps) and 25 s (432 k-points, 5 steps) on 16 vCPUs (AMD EPYC).", "r²SCAN single point with band energies (8 atoms, 240 k-points, bands at 324 k-points): 13 s on 16 vCPUs (AMD EPYC).", "Together these used 22 vCPU-minutes."]}}